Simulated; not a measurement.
{"formula": "Ba3SrCa2W2O12", "space_group": "P1", "property": "spin–orbit splittings at the band edges", "method": {"name": "r²SCAN with spin–orbit coupling", "program": "dft", "known_error": "In our tests on 11 semiconductors with no atom heavier than tellurium, r²SCAN's split-off energies were typically 5% under the measured ones (in Carrier and Wei, arXiv:cond-mat/0403409), while its gaps are usually too narrow, and its spin splittings have had only one test against measurement (Sakano et al., arXiv:1205.3005)."}, "notes": ["The bands, and so the gap, were made self-consistent with spin–orbit coupling, with no atom moved.", "Coordinates of k are in the reciprocal axes of the conventional cell.", "The remaining notes are on the crystal's structure and ground state.", "In a wide-gap oxide of Ti, V, Nb, Ta, Mo or W, the gap in r²SCAN is typically 0 to 15% below the measured edge of absorption, by our tests."], "values": {"r²SCAN_gap_without_the_coupling_eV": 3.41, "r²SCAN_gap_with_the_coupling_eV": 3.39, "valence_top_at": "near k = (0.01, 0.49, 0.46)", "conduction_bottom_at": "zone-boundary point k = (0.5, 0.5, 0)", "valence_spin_splitting_meV": 1, "valence_spin_splitting_coefficient_α_eV_Å": "under 0.05", "conduction_spin_splitting_meV": 0, "conduction_spin_splitting_coefficient_α_eV_Å": "under 0.05"}, "structure": {"cell": {"a": 5.899, "b": 5.933, "c": 10.186, "alpha": 73.31, "beta": 73.38, "gamma": 60.28}, "sites": [["Ba", "1a", 0, 0, 0], ["Ba", "1a", 0.2483, 0.2528, 0.2497], ["Ba", "1a", 0.5037, 0.498, 0.4997], ["Sr", "1a", 0.7371, 0.7574, 0.7556], ["Ca", "1a", 0.3742, 0.3765, 0.8724], ["Ca", "1a", 0.8753, 0.8751, 0.3777], ["W", "1a", 0.1252, 0.1252, 0.6278], ["W", "1a", 0.6261, 0.6258, 0.123], ["O", "1a", -0.0036, 0.455, 0.501], ["O", "1a", 0.0731, 0.9653, 0.5067], ["O", "1a", 0.1542, 0.3104, 0.745], ["O", "1a", 0.2762, 0.7945, 0.7516], ["O", "1a", 0.2724, 0.7233, 0.2272], ["O", "1a", 0.4852, 0.0343, 0.5312], ["O", "1a", 0.5022, 0.956, -0.0042], ["O", "1a", 0.5616, 0.4726, 1.0036], ["O", "1a", 0.6925, 0.7811, 0.2413], ["O", "1a", 0.7498, 0.2914, 0.2473], ["O", "1a", 0.7749, 0.1886, 0.7291], ["O", "1a", 0.9816, 0.5292, 0.0221]], "relaxed_in": "r²SCAN", "starting_structure": "a calculated one from the Materials Project"}, "ground_state": {"method": "r²SCAN", "program": "dft", "energy_above_hull_meV_per_atom": 8, "magnetic_order": "none"}, "notes_on_the_results": {"notes": ["Without the coupling, neither edge is a threefold level that lies clear of the other bands, so no split-off energy is given.", "Spins at the valence edge: the band's two branches lie 1.0 meV apart. The edge lies 0.035 Å⁻¹ from the zone-boundary point k = (0, 0.5, 0.5), where time reversal makes them meet, and under 1 meV higher than the band there. Near that point they have no splitting that is linear in k, or one with a coefficient under 0.05 eV Å. The fit gives about 0.015, which is too small to be resolved here.", "Spins at the conduction edge: the band's two branches lie within 1 meV of each other. Near the zone-boundary point k = (0.5, 0.5, 0) they have no splitting that is linear in k, or one with a coefficient under 0.05 eV Å. The fit gives about 0.040, which is too small to be resolved here."]}, "run_times": {"this_property": ["r²SCAN+SOC single point with band energies (20 atoms, 32 k-points, with a search for the band edges over many further k-points): 2.0 min on 16 vCPUs (AMD EPYC)."]}}